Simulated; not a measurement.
{"formula": "MgRuCuGa", "space_group": "Pmmm", "property": "relaxed structure and formation energy", "method": {"name": "r²SCAN", "program": "dft", "known_error": "On alloys and other crystals with few anions or none in our tests, it missed measured formation enthalpies by 0.05 eV per atom and volumes by 1.5% on average. Its competing phases and elements may have used any of our builds. Put on one zero, their energies agreed within 0.13 meV per atom in nine of ten, but about one magnetic run in fifty ended in another state."}, "notes": ["A learned potential took the relaxation's first steps, and DFT finished it. No distortion of lower symmetry was looked for, except any that an order of spins or orbitals brings, so the crystal may be unstable against one.", "The hull is built from a list of measured and predicted phases of these elements, in the same method. Most of those were relaxed by a learned potential and then loosely by DFT, which in a few left the potential's cell as it was.", "In our tests the cohesive energies of 22 transition metals missed by 0.4 eV per atom on average, and a compound carries its elements' errors in proportion.", "The states at the Fermi level are averaged over about 0.1 eV.", "Our list of phases has no other structure of this formula, so none was compared."], "values": {"formation_energy_eV_per_atom": -0.217, "energy_above_hull_meV_per_atom": 37, "cohesive_energy_eV_per_atom": 3.9, "band_gap_eV": 0.0, "states_at_fermi_level_per_eV_per_atom": 0.33, "unenhanced_sommerfeld_coefficient_mJ_per_K2_per_mol_of_atoms": 0.78, "density_g_per_cm3": 7.78, "volume_Å3_per_atom": 13.8, "magnetic_order": "none", "dimensions_of_bonding": 3, "is_polar": false, "nearest_neighbours_Å": {"Mg–Cu": 2.6, "Ru–Ga": 2.6}, "neighbours": {"Mg": "4 Cu at 2.60 Å, 4 Ru at 2.65 Å and 4 Ga at 2.93 Å", "Ru": "4 Ga at 2.60 Å, 4 Mg at 2.65 Å, 4 Cu at 2.93 Å and 2 Ru at 3.21 Å", "Cu": "4 Mg at 2.60 Å, 4 Ga at 2.65 Å and 4 Ru at 2.93 Å", "Ga": "4 Ru at 2.60 Å, 4 Cu at 2.65 Å and 4 Mg at 2.93 Å"}, "shortest_distances_of_other_pairs_Å": {"Mg–Mg": 3.21, "Cu–Cu": 3.21, "Ga–Ga": 3.21}, "lowest_mixture_of_other_formulas": [{"formula": "Mg2Cu3Ga", "space_group": "P6_3/mmc", "share_of_atoms": 0.5, "formation_energy_eV_per_atom": -0.238, "structure_is_from": "Alexandria"}, {"formula": "MgRu2Ga2", "space_group": "P4/mbm", "share_of_atoms": 0.417, "formation_energy_eV_per_atom": -0.324, "structure_is_from": "OQMD"}, {"formula": "Ru", "share_of_atoms": 0.083}], "energy_above_that_mixture_meV_per_atom": 37}, "structure": {"cell": {"a": 3.21, "b": 4.085, "c": 4.209}, "sites": [["Mg", "1a", 0, 0, 0], ["Ru", "1d", 0.5, 0, 0.5], ["Cu", "1f", 0.5, 0.5, 0], ["Ga", "1g", 0, 0.5, 0.5]], "relaxed_in": "r²SCAN", "before_relaxation": {"source": "a calculated one from the Alexandria database", "space_group": "Pmmm", "cell": {"a": 3.237, "b": 4.129, "c": 4.272}, "sites": [["Mg", "1a", 0, 0, 0], ["Ru", "1d", 0.5, 0, 0.5], ["Cu", "1f", 0.5, 0.5, 0], ["Ga", "1g", 0, 0.5, 0.5]]}}, "notes_on_the_results": {"notes": ["The formation energy is relative to hcp Mg, hcp Ru, fcc Cu and α-Ga.", "No lower state came from starting with parallel or opposed spins."]}, "run_times": {"relaxation_and_ground_state": ["The learned potential PET-MAD, first guess at the structure, which DFT may not use (4 atoms): 12 s on 4 vCPUs (AMD EPYC).", "r²SCAN single point, 10 runs: from 7 s (4 atoms, 588 k-points, light settings) to 19 s (8 atoms, 288 k-points, spin-polarised, light settings) on 4 vCPUs (AMD EPYC), summing to 2.1 min.", "r²SCAN relaxation (4 atoms, 672 k-points, 6 steps): 13 s on 4 vCPUs (AMD EPYC).", "r²SCAN relaxation (4 atoms, 3,584 k-points, 5 steps): 18 s on 16 vCPUs (AMD EPYC).", "r²SCAN single point with band energies (4 atoms, 756 k-points, bands at 606 k-points): 13 s on 4 vCPUs (AMD EPYC).", "Together these used 16 vCPU-minutes."]}}